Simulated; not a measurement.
{"formula": "Ti2Ni2Ir2ZnAl", "space_group": "P-4m2", "property": "surface energy and work function", "of": {"face": "(1 1 2)", "termination": "Ti2Ni2Ir2ZnAl, with Ti2Ni2Ir2ZnAl at 2.16 Å beneath it as cut"}, "method": {"name": "r²SCAN on a slab", "program": "dft", "known_error": "In our r²SCAN tests, work functions were 0.2 eV too low on average and up to 0.7 (37 faces of 16 crystals), and five elements' mean surface energies within 21% of measurement; compounds' are untested."}, "notes": ["The slab has no spin, so any moment that Ni would take up at the face is left out.", "The surface stress is rough: in our test on one face of a metal, it went from 0.8 to 1.9 N/m with the mesh and the thickness.", "The slab is bare and stoichiometric. A learned potential (PET-OMat) chose its cut and starting positions, from which r²SCAN relaxed it. A reconstruction may have been missed, and no other thickness was tried.", "The values leave out spin–orbit coupling."], "caution": "The crystal's structure or ground state is in some doubt; see the notes after the results.", "values": {"surface_energy_J_per_m2": 1.96, "work_function_eV": 4.56, "tensile_surface_stress_averaged_over_directions_N_per_m": 2.7, "outer_atoms_move_out_from_slab_middle_A": {"Ir": {"least": -0.16, "greatest": -0.02}, "Ni": -0.14, "Ti": -0.06, "Zn": 0.15, "Al": 0.09}}, "structure": {"cell": {"a": 3.962, "c": 6.818}, "sites": [["Ti", "1a", 0, 0, 0], ["Ti", "1c", 0.5, 0.5, 0.5], ["Ni", "2g", 0, 0.5, 0.2488], ["Ir", "2g", 0, 0.5, 0.7437], ["Zn", "1b", 0.5, 0.5, 0], ["Al", "1d", 0, 0, 0.5]], "relaxed_in": "r²SCAN", "starting_structure": "a calculated one from the Open Quantum Materials Database", "slab": {"atoms": 40, "thickness_A": 10.8, "surface_cell": {"a": 5.6, "b": 8.83, "gamma": 90.0}}}, "ground_state": {"method": "r²SCAN", "program": "dft", "energy_above_hull_meV_per_atom": 11, "magnetic_order": "none"}, "notes_on_the_results": {"notes": ["The cut breaks 8.1 Ni–Ir (2.80 Å), 8.1 Ti–Ir (2.59 to 2.64 Å), 8.1 Ti–Ni (2.61 to 2.62 Å), 4.0 Ir–Al (2.59 Å), 4.0 Ir–Zn (2.64 Å), 4.0 Ni–Al (2.62 Å), 4.0 Ni–Zn (2.61 Å), 4.0 Ti–Al (2.80 Å) and 4.0 Ti–Zn (2.80 Å) bonds per nm², for the two new faces together.", "The remaining notes are on the crystal's structure and ground state.", "The crystal's relaxation moved far from the starting structure."]}, "run_times": {"this_property": ["The learned potential PET-OMat, first guess at the structure, which DFT may not use (8 atoms): 9 s on 4 vCPUs (AMD EPYC).", "The learned potential PET-OMat, screening and relaxations of candidate slabs, 3 runs (at most 112 atoms): from 21 s (1 face) to 2.8 min (13 faces) on 16 vCPUs (AMD EPYC), summing to 3.9 min.", "r²SCAN relaxation in a fixed cell, 4 runs (cell with vacuum): from 21 s (16 atoms, 100 k-points, 5 steps) to 1.8 min (32 atoms, 49 k-points, 5 steps) on 16 vCPUs, summing to 4.2 min.", "r²SCAN single point, 5 runs: from 27 s (16 atoms, 196 k-points, cell with vacuum) to 1.8 min (16 atoms, 10×10×10 k-mesh) on 16 vCPUs, summing to 5.6 min.", "r²SCAN single point, 3 runs (8 atoms): from 36 s (1,960 k-points) to 2.7 min (2,100 k-points) on 4 vCPUs, summing to 5.0 min.", "Together these used 4.0 vCPU-hours.", "These runs were for 4 cuts of its faces together."]}}